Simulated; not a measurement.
{"formula": "Ca4Zn3Ga", "space_group": "R-3m", "property": "optical response and colour of a metal", "method": {"name": "r²SCAN", "program": "dft", "known_error": "In our tests on 21 metals, its reflectance near 633 nm missed the measured one by 4 percentage points in the median, but by 19 to 28 in copper, TiN and AuAl₂, and in an earlier test by 38 in VN."}, "notes": ["The spectrum is that of independent particles, without local fields or spin–orbit coupling. The free electrons' damping isn't calculated, but taken as 0.1 eV. The transitions between bands are smeared by 0.1 eV, and their lifetimes, which would smooth peaks and dips, are left out.", "A reflectance is a flat surface's at normal incidence, and the colour is that of its mirror reflection in daylight. They and ε are means over polarisations. The film is free-standing and has that mean ε, and the sunlight is AM1.5G. The sphere is far smaller than the wavelength, and a value for a range is a mean over photon energy. The dip is the lowest clear local minimum from 390 to 750 nm, and its place is only rough.", "The lowest plasmon is taken as the first energy at which ε₁ rises through zero with an ε₂ under 2, or under 5 if that zero is sharp. The strongest peak of energy loss can lie far higher. Over 8 eV ε₁ often grazes zero, so the plasmon can be many eV wide, and another zero could have counted. Its energy hasn't been tested against measurement."], "values": {"unscreened_plasma_energy_of_free_electrons_eV": 5.7, "polarisation_of_plasmon_and_onset": "none, as they are those of the mean ε", "lowest_plasmon_eV": 11.87, "interband_onset_eV": null, "reflectance_percent": {"450 nm": 60, "550 nm": 54, "633 nm": 55, "650 nm": 56}, "permittivity_at_633_nm": {"ε1": -4.9, "ε2": 11}, "dip_in_reflectance": {"wavelength_nm": 580, "reflectance_percent": 52}, "interband_ε2": {"0.5 eV": 28, "0.75 eV": 13, "1 eV": 9.8, "1.25 eV": 7.6, "1.5 eV": 7.0, "2 eV": 10, "3 eV": 5.9, "5 eV": 5.0}, "plasmonic_quality_−ε1/ε2_at_633_nm": 0.47, "colour_CIELAB": {"L*": 79, "a*": 1, "b*": -5, "C*": 5}, "sunlight_absorbed_by_an_opaque_piece_percent": 32, "daylight_through_a_10_nm_film_percent": 36, "width_of_hyperbolic_range_eV": 0.0, "absorption_of_a_small_sphere_in_water_um2_per_um3": {"400 to 700 nm": 28, "700 to 1350 nm": 7.8}, "mean_interband_ε2_from_800_to_2500_nm": 11}, "structure": {"cell": {"a": 5.16, "c": 25.363}, "sites": [["Ca", "6c", 0, 0, 0.1255], ["Ca", "6c", 0, 0, 0.3755], ["Zn", "3a", 0, 0, 0], ["Zn", "6c", 0, 0, 0.2508], ["Ga", "3b", 0, 0, 0.5]], "relaxed_in": "r²SCAN", "starting_structure": "a calculated one from the Alexandria database"}, "ground_state": {"method": "r²SCAN", "program": "dft", "energy_above_hull_meV_per_atom": 39, "magnetic_order": "none"}, "notes_on_the_results": {"notes": ["With the transitions between bands, the lowest plasmon lies at 11.87 eV, where the mean ε₁ rises through zero and ε₂, with the free electrons' part, is 0.26.", "Up to 8 eV, the mean ε₂ of the transitions between bands has a local peak of 12 at 2.3 eV. It is already over 1 at 0.3 eV, the lowest energy that is looked at, so no onset is given. A clear window, in which it stays under 1 just above the plasmon, is looked for only where the plasmon lies under 5 eV.", "The absorption of a small sphere of it in water has no strong, clear peak between 0.5 and 5 eV, but rises to 97 μm² per μm³ by 5 eV. The sphere's plasmon needs ε₁ near −3.5 and a small ε₂."]}, "run_times": {"this_property": ["r²SCAN single point with independent-particle optics (8 atoms, 338 k-points, 169-point k-mesh for the optics, 121 bands, k·p interpolation between the k-points): 71 s on 4 vCPUs (AMD EPYC)."]}}